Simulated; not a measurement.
{"series": "XPS lines: N in place of the C on the dangling bonds in a stack of SiO₂ on the polar faces of 4H-SiC", "what_changes": "the site. The atom with the hole differs too, as each member says", "about": "These values are gathered from the members' own records, and the series may have further members that aren't given here. A pair of members is compared in the methods that have both. The methods disagree on it if two put it in opposite orders, each by more than any stated margin, and it's otherwise too close to tell if one is within that margin. Signs are counted likewise. A percentage is null where the mean size is within the margin. Agreement between methods doesn't show that they're right.", "quantities": [{"quantity": "the change that the defect makes in an atom's C 1s binding energy, in eV, with the defect in charge 0", "methods_and_checks": ["XPS binding energies by ΔSCF in VASP 6.6.1, with plane waves to 420 eV and PAW potentials, in the screened hybrid HSE06, the meta-GGA r²SCAN and the GGA PBEsol, each self-consistent. A binding energy is the total energy with one core electron taken from one atom, less the ground state's, with the atoms held. The valence electrons relax about the hole. The hole is spherical and has no spin, and the other core electrons are frozen, so there are no multiplets, spin–orbit splittings, satellites or widths. The structures were relaxed beforehand in our DFT code's HSE06. The runs have the one k-point (¼, ¼, ¼). The electron leaves the cell, and the hole's periodic images are removed by this study's own solution of Komsa and Pasquarello's model, with the layers' calculated optical permittivities. That leaves a lone hole at its nearest interface, with the thick layer on each side going on for ever, and with any layer of under 8.5 Å between them as it is. No layer has free carriers. The defect has the lowest form that a search found near its site, from starts that were built by rule or proposed by learned potentials. It's named as it was built, and its bonds show what it became. Only a few of the added and near atoms have a hole. Most near ones were picked for a bond to an added atom or for the largest change of their potential in our DFT code, so they aren't typical. Each charge has the spin that a search for lower electronic states found in our DFT code, and keeps it with the hole. Of the charges that stayed at the defect, those given are up to three that HSE06 has lowest as the Fermi level crosses the gap of 4H-SiC, with the one at its top, and the neutral one of a bare O vacancy. None under −4 was tried, and those over +4 only for some impurities and added protons. The defect's own images are removed by that model too, with static permittivities, and its cell is lined up with the clean stack at the far atoms. Each binding energy is calculated as a difference from the same line in a gas, and put on an absolute scale by the measured C 1s at 290.91 eV in CH₄ (as given in Huang, J. Chem. Theory Comput., 20, 7990, 2024). A shift uses no measured value. The valence edge of 4H-SiC is its bulk's, at the layer's middle in the clean stack, in each functional's own bands, and a crystal's includes spin–orbit coupling. Its distance from this cell's last filled level is our DFT code's, with r²SCAN's for PBEsol. A measurement from the Fermi level is higher by that level's height over the edge. Against measurements, this study's HSE06 values (r²SCAN's at metals) were off on average by 0.32 eV (28.4%) in 55 shifts of atoms at interfaces or defects (with the right sign in 50 of the 51 of 0.3 eV or more), 0.33 eV (12.1%) in 16 shifts between layers (with the right sign in 16 of the 16 of 0.3 eV or more) and 0.42 eV (42% of a typical shift of 1 eV) in 38 lines counted from another element's or from a metal's Fermi level. Our marks are 25% with nine right signs in ten for each of the first two groups, and 0.5 eV for the third. By those, the first misses. Without GeO₂'s values, whose miss led us to change Ge's PAW file, the first group was 0.29 eV (26.6%) off, and the first misses. 49 more measured values have no calculated one. A measured peak's assignment to a bonding is itself often inferred, and some were measured on another shell, as Ga's and Ge's 3d. As a test of the frozen core, HSE06's shifts between gas molecules were set against all-electron ΔSCF in PySCF: C 1s was, on average over 6 shifts, 0.09 eV (2%) off, mostly too large. Each value is one atom's, in one small model, and atoms of one bonding differ by a few tenths of an eV in a glass. The core is frozen but for the hole."], "members": [{"member": "a dangling bond on C, backed by three Si (a C adatom over a second-layer C), with N in place of the C (built at H182 and C181), 0.4 Å into the amorphous SiO₂ from interface 1: C160, 2.3 Å from the defect's centre, with bonds to four Si", "HSE06": -0.05, "r²SCAN": -0.04, "PBEsol": -0.05}, {"member": "a dangling bond on C, backed by three Si, with N in place of the C (built at H187 and C2), 0.9 Å into the 4H-SiC from interface 2: C7, 3.1 Å from the defect's centre, with bonds to four Si", "HSE06": 0.11, "r²SCAN": 0.1, "PBEsol": 0.1}], "agreement": {"margin": 0.1, "all methods": {"on_each_member's_sign": {"agree": 0, "disagree": 0, "too_close_to_tell": 2}, "on_each_pair's_order": {"agree": 1, "disagree": 0}}, "r²SCAN against HSE06": {"on_each_member's_sign": {"agree": 0, "disagree": 0, "too_close_to_tell": 2}, "on_each_pair's_order": {"agree": 1, "disagree": 0}, "mean_difference": 0.0, "mean_absolute_difference_as_percent_of_the_mean_size": null, "mean_absolute_difference_in_changes_between_members_as_percent_of_their_mean_size": 12.5}, "PBEsol against HSE06": {"on_each_member's_sign": {"agree": 0, "disagree": 0, "too_close_to_tell": 2}, "on_each_pair's_order": {"agree": 1, "disagree": 0}, "mean_difference": -0.005, "mean_absolute_difference_as_percent_of_the_mean_size": null, "mean_absolute_difference_in_changes_between_members_as_percent_of_their_mean_size": 6.2}}}, {"quantity": "the added atom's N 1s binding energy from the valence edge of 4H-SiC, in eV, with the defect in charge 0", "methods_and_checks": ["XPS binding energies by ΔSCF in VASP 6.6.1, with plane waves to 420 eV and PAW potentials, in the screened hybrid HSE06, the meta-GGA r²SCAN and the GGA PBEsol, each self-consistent. A binding energy is the total energy with one core electron taken from one atom, less the ground state's, with the atoms held. The valence electrons relax about the hole. The hole is spherical and has no spin, and the other core electrons are frozen, so there are no multiplets, spin–orbit splittings, satellites or widths. The structures were relaxed beforehand in our DFT code's HSE06. The runs have the one k-point (¼, ¼, ¼). The electron leaves the cell, and the hole's periodic images are removed by this study's own solution of Komsa and Pasquarello's model, with the layers' calculated optical permittivities. That leaves a lone hole at its nearest interface, with the thick layer on each side going on for ever, and with any layer of under 8.5 Å between them as it is. No layer has free carriers. The defect has the lowest form that a search found near its site, from starts that were built by rule or proposed by learned potentials. It's named as it was built, and its bonds show what it became. Only a few of the added and near atoms have a hole. Most near ones were picked for a bond to an added atom or for the largest change of their potential in our DFT code, so they aren't typical. Each charge has the spin that a search for lower electronic states found in our DFT code, and keeps it with the hole. Of the charges that stayed at the defect, those given are up to three that HSE06 has lowest as the Fermi level crosses the gap of 4H-SiC, with the one at its top, and the neutral one of a bare O vacancy. None under −4 was tried, and those over +4 only for some impurities and added protons. The defect's own images are removed by that model too, with static permittivities, and its cell is lined up with the clean stack at the far atoms. Each binding energy is calculated as a difference from the same line in a gas, and put on an absolute scale by the measured N 1s at 405.56 eV in NH₃ (as given in Huang, J. Chem. Theory Comput., 20, 7990, 2024). A shift uses no measured value. The valence edge of 4H-SiC is its bulk's, at the layer's middle in the clean stack, in each functional's own bands, and a crystal's includes spin–orbit coupling. Its distance from this cell's last filled level is our DFT code's, with r²SCAN's for PBEsol. A measurement from the Fermi level is higher by that level's height over the edge. Against measurements, this study's HSE06 values (r²SCAN's at metals) were off on average by 0.32 eV (28.4%) in 55 shifts of atoms at interfaces or defects (with the right sign in 50 of the 51 of 0.3 eV or more), 0.33 eV (12.1%) in 16 shifts between layers (with the right sign in 16 of the 16 of 0.3 eV or more) and 0.42 eV (42% of a typical shift of 1 eV) in 38 lines counted from another element's or from a metal's Fermi level. Our marks are 25% with nine right signs in ten for each of the first two groups, and 0.5 eV for the third. By those, the first misses. Without GeO₂'s values, whose miss led us to change Ge's PAW file, the first group was 0.29 eV (26.6%) off, and the first misses. 49 more measured values have no calculated one. A measured peak's assignment to a bonding is itself often inferred, and some were measured on another shell, as Ga's and Ge's 3d. As a test of the frozen core, HSE06's shifts between gas molecules were set against all-electron ΔSCF in PySCF: N 1s was, on average over 5 shifts, 0.07 eV (2%) off. Each value is one atom's, in one small model, and atoms of one bonding differ by a few tenths of an eV in a glass. The core is frozen but for the hole."], "members": [{"member": "a dangling bond on C, backed by three Si (a C adatom over a second-layer C), with N in place of the C (built at H182 and C181), 0.4 Å into the amorphous SiO₂ from interface 1: N283, added, with bonds to three Si", "HSE06": 395.28, "r²SCAN": 395.61, "PBEsol": 395.95}, {"member": "a dangling bond on C, backed by three Si, with N in place of the C (built at H187 and C2), 0.9 Å into the 4H-SiC from interface 2: N283, added, with bonds to three Si", "HSE06": 396.03, "r²SCAN": 396.41, "PBEsol": 396.73}], "agreement": {"margin": 0.1, "all methods": {"on_each_member's_sign": {"agree": 2, "disagree": 0}, "on_each_pair's_order": {"agree": 1, "disagree": 0}}, "r²SCAN against HSE06": {"on_each_member's_sign": {"agree": 2, "disagree": 0}, "on_each_pair's_order": {"agree": 1, "disagree": 0}, "mean_difference": 0.355, "mean_absolute_difference_as_percent_of_the_mean_size": 0.1, "mean_absolute_difference_in_changes_between_members_as_percent_of_their_mean_size": 6.7}, "PBEsol against HSE06": {"on_each_member's_sign": {"agree": 2, "disagree": 0}, "on_each_pair's_order": {"agree": 1, "disagree": 0}, "mean_difference": 0.685, "mean_absolute_difference_as_percent_of_the_mean_size": 0.2, "mean_absolute_difference_in_changes_between_members_as_percent_of_their_mean_size": 4.0}}}, {"quantity": "the change that the defect makes in an atom's Si 2p binding energy, in eV, with the defect in charge 0", "methods_and_checks": ["XPS binding energies by ΔSCF in VASP 6.6.1, with plane waves to 420 eV and PAW potentials, in the screened hybrid HSE06, the meta-GGA r²SCAN and the GGA PBEsol, each self-consistent. A binding energy is the total energy with one core electron taken from one atom, less the ground state's, with the atoms held. The valence electrons relax about the hole. The hole is spherical and has no spin, and the other core electrons are frozen, so there are no multiplets, spin–orbit splittings, satellites or widths. The structures were relaxed beforehand in our DFT code's HSE06. The runs have the one k-point (¼, ¼, ¼). The electron leaves the cell, and the hole's periodic images are removed by this study's own solution of Komsa and Pasquarello's model, with the layers' calculated optical permittivities. That leaves a lone hole at its nearest interface, with the thick layer on each side going on for ever, and with any layer of under 8.5 Å between them as it is. No layer has free carriers. The defect has the lowest form that a search found near its site, from starts that were built by rule or proposed by learned potentials. It's named as it was built, and its bonds show what it became. Only a few of the added and near atoms have a hole. Most near ones were picked for a bond to an added atom or for the largest change of their potential in our DFT code, so they aren't typical. Each charge has the spin that a search for lower electronic states found in our DFT code, and keeps it with the hole. Of the charges that stayed at the defect, those given are up to three that HSE06 has lowest as the Fermi level crosses the gap of 4H-SiC, with the one at its top, and the neutral one of a bare O vacancy. None under −4 was tried, and those over +4 only for some impurities and added protons. The defect's own images are removed by that model too, with static permittivities, and its cell is lined up with the clean stack at the far atoms. Each binding energy is calculated as a difference from the same line in a gas, and put on an absolute scale by the measured Si 2p at 107.3 eV in SiH₄ (as given in Ozaki, arXiv:1607.05544, 2016). A shift uses no measured value. The valence edge of 4H-SiC is its bulk's, at the layer's middle in the clean stack, in each functional's own bands, and a crystal's includes spin–orbit coupling. Its distance from this cell's last filled level is our DFT code's, with r²SCAN's for PBEsol. A measurement from the Fermi level is higher by that level's height over the edge. Against measurements, this study's HSE06 values (r²SCAN's at metals) were off on average by 0.32 eV (28.4%) in 55 shifts of atoms at interfaces or defects (with the right sign in 50 of the 51 of 0.3 eV or more), 0.33 eV (12.1%) in 16 shifts between layers (with the right sign in 16 of the 16 of 0.3 eV or more) and 0.42 eV (42% of a typical shift of 1 eV) in 38 lines counted from another element's or from a metal's Fermi level. Our marks are 25% with nine right signs in ten for each of the first two groups, and 0.5 eV for the third. By those, the first misses. Without GeO₂'s values, whose miss led us to change Ge's PAW file, the first group was 0.29 eV (26.6%) off, and the first misses. 49 more measured values have no calculated one. A measured peak's assignment to a bonding is itself often inferred, and some were measured on another shell, as Ga's and Ge's 3d. Of the shifts in the first two groups, Si's 36 were 0.20 eV (10.8%) off. As a test of the frozen core, HSE06's shifts between gas molecules were set against all-electron ΔSCF in PySCF: Si 2p was, on average over 5 shifts, 0.26 eV (12%) too large. Each value is one atom's, in one small model, and atoms of one bonding differ by a few tenths of an eV in a glass. The core is frozen but for the hole."], "members": [{"member": "a dangling bond on C, backed by three Si (a C adatom over a second-layer C), with N in place of the C (built at H182 and C181), 0.4 Å into the amorphous SiO₂ from interface 1: Si176, bonded to the added N, with bonds to three C and one N", "HSE06": 0.31, "r²SCAN": 0.29, "PBEsol": 0.27}, {"member": "a dangling bond on C, backed by three Si, with N in place of the C (built at H187 and C2), 0.9 Å into the 4H-SiC from interface 2: Si19, bonded to the added N, with bonds to three C and one N", "HSE06": 0.46, "r²SCAN": 0.46, "PBEsol": 0.42}], "agreement": {"margin": 0.1, "all methods": {"on_each_member's_sign": {"agree": 2, "disagree": 0}, "on_each_pair's_order": {"agree": 1, "disagree": 0}}, "r²SCAN against HSE06": {"on_each_member's_sign": {"agree": 2, "disagree": 0}, "on_each_pair's_order": {"agree": 1, "disagree": 0}, "mean_difference": -0.01, "mean_absolute_difference_as_percent_of_the_mean_size": 2.6, "mean_absolute_difference_in_changes_between_members_as_percent_of_their_mean_size": 13.3}, "PBEsol against HSE06": {"on_each_member's_sign": {"agree": 2, "disagree": 0}, "on_each_pair's_order": {"agree": 1, "disagree": 0}, "mean_difference": -0.04, "mean_absolute_difference_as_percent_of_the_mean_size": 10.4, "mean_absolute_difference_in_changes_between_members_as_percent_of_their_mean_size": 0.0}}}]}